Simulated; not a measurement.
{"formula": "Cs3La2CeTe6", "space_group": "C2/m", "property": "band gap", "method": {"name": "HSE06, without phonons or spin–orbit coupling", "program": "dft", "known_error": "We have no test on such magnets, and in our tests on 44 magnetic insulators of 3d metals HSE06 missed the measured gap by 0.7 eV on average."}, "notes": ["The least direct gap is taken within one spin.", "Spin–orbit coupling, which is left out, splits a partly filled f shell, and may change this gap markedly.", "Coordinates of k are in the reciprocal axes of the conventional cell.", "The remaining notes are on the crystal's structure and ground state.", "r²SCAN leaves the 4f electron of trivalent Ce at the Fermi level, which can make an insulator a metal. A partly filled 4f shell has several states in r²SCAN, and a calculation can end in one that is up to 0.1 eV per atom above the lowest.", "r²SCAN+rVV10 can choose the wrong magnetic order, or give one to a crystal that really has none."], "caution": "The crystal's structure or ground state is in some doubt; see the notes after the results.", "values": {"band_gap_eV": 2.19, "gap_type": "between opposite spins", "valence_top_at": "Γ", "conduction_bottom_at": "zone-boundary point k = (0.5, 0.5, −0.5)", "least_direct_gap_eV": 2.57, "least_direct_gap_at": "zone-boundary point k = (0, 1, 0)", "band_gap_with_spin_orbit_eV": null}, "structure": {"cell": {"a": 8.167, "b": 14.145, "c": 9.261, "beta": 107.1}, "sites": [["Cs", "2a", 0, 0, 0], ["Cs", "4g", 0, 0.3326, 0], ["La", "4h", 0, 0.1666, 0.5], ["Ce", "2d", 0, 0.5, 0.5], ["Te", "4i", 0.2351, 0, 0.6983], ["Te", "8j", 0.2315, 0.3345, 0.6979]], "relaxed_in": "r²SCAN+rVV10", "starting_structure": "a calculated one from the Alexandria database"}, "ground_state": {"method": "r²SCAN+rVV10", "program": "dft", "energy_above_hull_meV_per_atom": 0, "band_gap_eV": 1.06, "band_gap_with_spin_orbit_eV": 1.0, "magnetic_order": "ferromagnetic", "kind_of_order_is_decided_in_this_method": false}, "notes_on_the_results": {"notes": ["The valence top is in the minority spin, and the conduction bottom in the other.", "HSE06 with spin–orbit coupling isn't set up here for magnets. The change that the coupling makes in r²SCAN+rVV10 would leave a gap of 2.13 eV, but what it does to this partly filled shell there needn't hold in HSE06.", "The remaining notes are on the crystal's structure and ground state.", "The magnetic order is undecided, since the lowest states are too close to rank with confidence. The spins lie 8.2 Å or more apart and hardly couple, so they would be paramagnetic at all but the lowest temperatures."]}, "run_times": {"this_property": ["HSE06 single point with band energies (12 atoms, 18 k-points, bands at 7 k-points, spin-polarised): 7.7 min on 16 vCPUs (Intel Xeon)."]}}